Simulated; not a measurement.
{"material": "amorphous Si₅₈Al₃₃Ti₉ oxide", "nominal_atomic_percent": {"Al": 11.64, "O": 64.73, "Si": 20.46, "Ti": 3.17}, "how_its_cells_were_made": "The learned potential PET-MAD-S 1.6 cooled 6 melts of about 102 atoms (starting temperature 4000 to 4300 K) at 88 to 95 K/ps, with its pressure corrected to DFT's, to 45% of their starting temperature, and then to 300 K in a few ps. VASP, in r²SCAN+rVV10 without spin, then relaxed each glass's atoms and volume at 0 K. Springs kept the hot anions from pairing. So fast a quench leaves more disorder than a real glass has, and the composition may really crystallise or unmix.", "cell": "Number 2 of 6. One cell's values scatter about the glass's.", "atoms_in_the_cell": {"Al": 12, "O": 66, "Si": 21, "Ti": 3}, "structure": {"method": "A learned potential's quench, last relaxed in r²SCAN+rVV10 by our DFT code.", "cubic_cell_side_angstrom": 11.318, "positions_angstrom": {"Al": [[6.18, 11.13, 10.95], [2.86, 0.79, 10.47], [6.11, 1.16, 4.41], [7.75, 1.23, 6.96], [9.07, 10.16, 5.02], [7.06, 6.85, 1.12], [9.45, 0.05, 9.84], [6.67, 3.49, 8.58], [0.02, 10.34, 3.56], [7.82, 5.12, 2.93], [0.63, 1.91, 8.47], [9.62, 3.07, 9.23]], "O": [[2.94, 2.17, 0.16], [2.76, 4.98, 4.2], [4.87, 4.28, 5.51], [4.77, 0.57, 9.99], [1.78, 8.22, 5.18], [5.64, 10.66, 1.16], [0.99, 9.88, 2.26], [8.64, 7.11, 7.02], [8.11, 2.44, 8.22], [9.59, 10.86, 3.39], [6.52, 9.77, 9.95], [6.58, 0.24, 8.03], [4.91, 6.35, 3.69], [10.69, 9.21, 4.87], [7.19, 4.38, 4.33], [0.55, 0.32, 4.57], [2.85, 0.37, 2.44], [0.83, 8.79, 9.45], [6.68, 2.52, 0.78], [9.85, 7.76, 9.75], [2.12, 3.97, 1.88], [11.01, 7.89, 0.5], [3.51, 9.18, 1.78], [2.51, 8.04, 7.74], [6.41, 4.25, 10.1], [6.78, 8.95, 7.49], [7.5, 6.89, 2.89], [6.8, 5.03, 1.39], [8.71, 0.17, 6.03], [11.09, 6.61, 4.57], [5.75, 11.12, 5.4], [4.47, 4.2, 0.61], [6.36, 7.04, 5.74], [5.78, 7.96, 0.97], [1.03, 6.12, 8.85], [2.05, 1.2, 9.02], [9.53, 5.03, 3.05], [10.84, 5.41, 10.89], [6.98, 4.51, 7.05], [9.86, 2.07, 4.15], [8.97, 3.06, 10.84], [3.66, 6.55, 6.02], [10.35, 1.38, 9.13], [7.89, 0.62, 10.83], [7.94, 8.85, 5.08], [5.3, 2.47, 8.2], [10.42, 10.34, 10.8], [7.45, 1.01, 3.4], [0.18, 3.56, 9.17], [0.02, 7.72, 7.04], [8.76, 10.4, 8.59], [2.12, 2.36, 4.04], [5.62, 9.15, 3.3], [3.15, 0.13, 5.04], [4.09, 0.06, 7.45], [4.68, 1.84, 3.71], [9.24, 4.74, 8.62], [8.56, 6.62, 0.39], [2.32, 10.75, 0.05], [4.11, 9.16, 5.97], [0.34, 2.15, 6.73], [9.17, 1.59, 1.63], [9.81, 4.67, 5.73], [2.1, 4.6, 10.69], [0.4, 4.04, 4.05], [6.71, 2.25, 5.78]], "Si": [[6.42, 3.88, 5.61], [7.46, 8.01, 6.39], [1.92, 3.89, 3.44], [0.21, 7.9, 5.44], [8.2, 2.01, 0.4], [7.22, 10.04, 8.56], [1.05, 7.65, 8.32], [5.12, 9.24, 1.73], [6.05, 3.98, 0.33], [4.11, 5.55, 4.85], [5.06, 0.91, 8.4], [10.89, 8.86, 10.48], [2.92, 3.71, 0.47], [0.73, 4.93, 9.91], [10.48, 5.12, 4.31], [3.03, 8.01, 6.22], [4.29, 10.76, 5.96], [9.0, 1.11, 3.17], [2.38, 10.35, 1.6], [3.25, 1.13, 3.77], [10.0, 6.79, 11.08]], "Ti": [[8.77, 5.32, 7.08], [0.21, 1.98, 4.97], [6.2, 7.61, 3.98]]}}, "density": {"method": "The volume that VASP's r²SCAN+rVV10 gave after the learned potential's quench.", "known_error": "It was 4% from the measured density (root mean square) in 45 oxide glasses and dense films.", "g_per_cm3": 2.42}, "thermal_conductivity": {"method": "Calculated by the harmonic theory of Allen and Feldman, in r²SCAN+rVV10 without spin, by our plane-wave PAW DFT code. That relaxed the cell's atoms again at its volume, to 0.003 eV/Å, and found its force constants by perturbation theory, at 500 eV and Γ. They were interpolated to 4×4×4 wavevectors, with the long-ranged forces of the Born charges. A mode's diffusivity sums its couplings to the others by the heat flux, and we gave that sum's delta function a Gaussian's standard deviation of 1.4 meV, which is four spacings of the lower half of the modes. The modes have Bose–Einstein statistics, and the structure is frozen at every temperature. Anharmonicity, the long free paths of sound waves, any electrons' heat and a film's interfaces are left out.", "known_error": "It usually reads low, and it failed its check on films. For about 55 bulk oxide glasses at room temperature, it gave a median 0.8 of the measured value, and 0.65 to 1.1 for eight in ten. About a quarter of those were measured as diffusivities, which we multiplied by our own heat capacities. For 19 oxide and nitride films the median was 0.8 too, but that range was 0.5 to 1.6, and it predicted the changes between one laboratory's films no better than assuming none. In–Zn and In–Ga–Zn oxides read 0.45 to 0.75, and no oxide of Hf or Zr could be checked. Other temperatures are nearly unchecked, and the cold values can be much lower still, as Si₃N₄'s was at 100 K.", "at_300_k_w_per_m_k": 0.875, "along_x_y_and_z_at_300_k_w_per_m_k": [0.882, 0.868, 0.877], "by_temperature_w_per_m_k": {"100 K": 0.441, "150 K": 0.61, "200 K": 0.727, "250 K": 0.812, "300 K": 0.875, "400 K": 0.962, "500 K": 1.02, "600 K": 1.05}}, "dielectric_response": {"method": "Perturbation theory in r²SCAN+rVV10 by our DFT code, on a shifted 2×2×2 mesh, with the ions' part from the harmonic modes at Γ. One soft mode can dominate that part in a cell.", "known_error": "These weren't themselves checked against measurements. In 356 oxide cells both constants were a median 2% above those of a method in VASP, whose static constant erred by about 25% against measured oxides. That one was 1.6 to 1.8 times too high for five of nine films with much La or Zr, and only 0.4 to 0.6 of the four highest measured constants, those of Nb₂O₅, SrTa₂O₆, LaLuO₃ and a bismuth borate.", "electronic_dielectric_constant": 2.38, "static_dielectric_constant": 4.79, "mean_born_charges_e": {"Al": 2.7, "O": -1.67, "Si": 3.22, "Ti": 3.5}}, "run_times": ["r²SCAN+rVV10 relaxation, perturbation theory with a field and Allen–Feldman sums in our DFT code (102 atoms): 476 s on 16 vCPUs (AMD EPYC)."]}